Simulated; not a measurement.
{"formula": "Sm5V2O12", "space_group": "C2/m", "property": "relaxed structure and formation energy", "method": {"name": "r²SCAN+U (U = 1 eV on V)", "program": "our DFT code", "known_error": "On oxides and halides with a U in our tests, it missed measured formation enthalpies by 0.03 eV per atom and volumes by 1% on average. Its competing phases and elements may have used any of our builds. Put on one zero, their energies agreed within 0.13 meV per atom in nine of ten, but about one magnetic run in fifty ended in another state."}, "notes": ["A learned potential took the relaxation's first steps, and DFT finished it. No distortion of lower symmetry was looked for, except any that an order of spins or orbitals brings, so the crystal may be unstable against one.", "The hull is built from a list of measured and predicted phases of these elements, in the same method. Most of those were relaxed by a learned potential and then loosely by DFT, which in a few left the potential's cell as it was.", "The energies of the metals with a U, and of O₂, F₂ and Cl₂, each have a shift that is fitted to measured formation enthalpies.", "A label such as Sm1 counts that element's sites, in the structure's order.", "The formation energy is relative to rhombohedral Sm, V's fitted energy and O₂'s fitted energy.", "Our list of phases has no other structure of this formula, so none was compared.", "Sm is calculated as trivalent, with its 4f electrons held in the core, so their moment and levels are left out. Its PAW file is pslibrary's, regenerated with an added f projector that was set by agreement with VASP.", "Holding 4f in the core leaves false steps in formation energy from one lanthanide to the next. In our tests against measurement, and relative to La₂O₃, the sesquioxides in plain r²SCAN are bound too weakly by 0.4 eV for each Pr, 0.25 for Nd and 0.1 for Sm, and too strongly by up to 0.1 for Tb to Er and 0.2 for Tm. Gd's and Lu's, with 4f in the valence, are 0.15 and 0.2 too weak on that scale. The steps are smaller in alloys. The energy above the hull mostly cancels these steps. A frozen 4f shell overstates the lanthanides' contraction. In our r²SCAN tests against measured cells, insulators' volumes were typically 2% too large with Pr or Nd and 1 to 2% too small with Dy to Tm, against 0.5% too large with Y, La or Lu. Sm's empty 4f level may really lie below the conduction band, and narrow the gap.", "Its gap is called direct or indirect in the zone of the magnetic cell, which is twice as large as the crystal's primitive cell and folds its bands.", "In our tests on six oxides and oxyhalides of Ti or V with one d electron, the gap in r²SCAN with a U was 0.1 to 0.7 eV too narrow in three, but about 0.8 too wide in the three whose measured gaps are only 0.1 to 0.2 eV.", "r²SCAN+U can choose the wrong magnetic order, or give one to a crystal that really has none.", "A U can give moments to a compound with one d electron that really has none, as it does the metal SrVO₃, and VO₂, whose ions really pair."], "caution": "Some of these results are doubtful; see the notes after them.", "values": {"formation_energy_eV_per_atom": -3.436, "energy_above_hull_meV_per_atom": 20, "band_gap_eV": 0.8, "gap_is_direct": false, "least_direct_gap_eV": 0.99, "density_g_per_cm3": 6.75, "volume_Å3_per_atom": 13.55, "magnetic_order_without_4f_moments": "antiferromagnetic", "kind_of_order_is_decided_in_this_method": false, "net_moment_without_4f_moments_μB_per_formula_unit": 0.0, "dimensions_of_bonding": 3, "is_polar": false, "nearest_neighbours_Å": {"V–O": 1.84, "Sm–O": 2.33}, "neighbours": {"Sm1": "6 O (4 at 2.34 and 2 at 2.39 Å) [SmO₆ octahedron, angles 77 to 103°]", "Sm2 and Sm3": "7 O at 2.33 to 2.46 Å", "V": "6 O (2 at 1.84, 2 at 1.90 and 2 at 2.02 Å) [VO₆ octahedron, angles 78 to 96°]", "O1": "2 V at 1.90 Å (90° apart) and 1 Sm at 2.39 Å", "O2": "2 V at 2.02 Å (102° apart) and 2 Sm at 2.34 and 2.36 Å", "O3": "4 Sm (1 at 2.33, 2 at 2.34 and 1 at 2.35 Å)", "O4": "1 V at 1.84 Å and 3 Sm (1 at 2.36, 1 at 2.45 and 1 at 2.46 Å)"}, "shortest_distances_of_other_pairs_Å": {"V–V": 2.7, "Sm–V": 3.36, "Sm–Sm": 3.56}, "lowest_mixture_of_other_formulas": [{"formula": "SmVO4", "space_group": "I4_1/amd", "share_of_atoms": 0.474, "formation_energy_eV_per_atom": -3.208, "structure_is_from": "the Materials Project"}, {"formula": "Sm2O3", "space_group": "Ia-3", "share_of_atoms": 0.395, "formation_energy_eV_per_atom": -3.818, "structure_is_from": "the Materials Project"}, {"formula": "SmVO3", "space_group": "Pnma", "share_of_atoms": 0.132, "formation_energy_eV_per_atom": -3.257, "structure_is_from": "the Materials Project"}], "energy_above_that_mixture_meV_per_atom": 20}, "structure": {"cell": {"a": 12.394, "b": 5.831, "c": 7.465, "beta": 107.45}, "sites": [["Sm", "2a", 0, 0, 0], ["Sm", "4i", 0.3087, 0, 0.1436], ["Sm", "4i", 0.3102, 0, 0.6673], ["V", "4h", 0, 0.2311, 0.5], ["O", "4i", 0.0012, 0, 0.6798], ["O", "4i", 0.4997, 0, 0.6707], ["O", "8j", 0.1546, 0.2505, 0.0786], ["O", "8j", 0.1551, 0.2552, 0.5759]], "relaxed_in": "r²SCAN+U (U = 1 eV on V)", "before_relaxation": {"source": "a calculated one from the Alexandria database", "space_group": "C2/m", "cell": {"a": 12.502, "b": 5.888, "c": 7.526, "beta": 107.47}, "sites": [["Sm", "2a", 0, 0, 0], ["Sm", "4i", 0.3078, 0, 0.143], ["Sm", "4i", 0.3099, 0, 0.6678], ["V", "4h", 0, 0.2323, 0.5], ["O", "4i", 0.001, 0, 0.6816], ["O", "4i", 0.4997, 0, 0.6717], ["O", "8j", 0.1545, 0.2505, 0.078], ["O", "8j", 0.1565, 0.2558, 0.577]]}}, "notes_on_the_results": {"notes": ["Through its 6 O, Sm1 shares edges with 2 Sm, and corners with 8 Sm (Sm–O–Sm 122°) and 4 V. Through its 7 O, Sm2 shares edges with 7 Sm and 2 V, and corners with 3 Sm. Through its 7 O, Sm3 shares edges with 6 Sm and 2 V, and corners with 3 Sm and 2 V. Through its 6 O, V shares edges with 4 Sm and 2 V, and corners with 4 Sm.", "The relaxed crystal is itself among the listed phases, one from Alexandria.", "The magnetic order is undecided, since the lowest states are too close to rank with confidence.", "The gap depends on the order: in r²SCAN+U and on the same k-points, another state, with a net moment of 1.0 μB per formula unit, has a gap that is 0.13 eV narrower.", "Occupations of the d shells' natural orbitals, out of 1 for each spin, with U = 1 eV on V: V, majority 0.62, 0.39, 0.34, 0.27, 0.25 and minority 0.36, 0.33, 0.23, 0.22, 0.15."]}, "run_times": {"relaxation_and_ground_state": ["The learned potential PET-OMat, first guess at the structure, which DFT may not use (19 atoms): 9 s on 4 vCPUs (AMD EPYC).", "Our DFT code, r²SCAN+U single point, 9 runs (19 atoms): from 17 s (50 k-points, light settings) to 51 s (50 k-points, spin-polarised, light settings) on 4 vCPUs (Intel Xeon), summing to 4.7 min.", "Our DFT code, r²SCAN+U single point, 22 runs (spin-polarised): from 14 s (19 atoms, 60 k-points, light settings) to 4.3 min (38 atoms, 200 k-points) on 16 vCPUs (Intel Xeon), summing to 22 min.", "Our DFT code, r²SCAN+U search for the lowest filling of the orbitals (19 atoms, 15 k-points, spin-polarised, light settings): 80 s on 4 vCPUs (Intel Xeon).", "Our DFT code, r²SCAN+U relaxation, 4 runs (spin-polarised): from 23 s (19 atoms, 72 k-points, 6 steps) to 2.4 min (38 atoms, 100 k-points, 6 steps) on 16 vCPUs (Intel Xeon), summing to 6.2 min.", "Our DFT code, r²SCAN+U single point with band energies, 2 runs (38 atoms, 200 k-points, spin-polarised): 2.6 min (bands at 57 k-points) and 3.2 min (bands at 98 k-points) on 16 vCPUs (Intel Xeon).", "Together these used 9.4 vCPU-hours."]}}